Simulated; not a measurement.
{"series": "Ni(tmeda)Cl2* → Ni(tmeda)Cl* + Cl* (tmeda is tetramethylethylenediamine, C6H16N2) on NiAl(110)", "what_changes": "the layer that covers the face", "about": "These values are gathered from the members' own records, and the series may have further members that aren't given here. A pair of members is compared in the methods that have both. The methods disagree on it if two put it in opposite orders, each by more than any stated margin, and it's otherwise too close to tell if one is within that margin. Signs are counted likewise. A percentage is null where the mean size is within the margin. Agreement between methods doesn't show that they're right.", "quantities": [{"quantity": "the top above the free molecule, in eV", "methods_and_checks": ["Plane-wave PAW DFT. rev-vdW-DF2 made the structures and vibrations, from starts that learned potentials proposed, and r²SCAN+rVV10, optB88-vdW and RPBE are single points on those structures. optB88-vdW is close kin to rev-vdW-DF2, so their agreement shows little. RPBE has no dispersion, so it binds large fragments too weakly, to the slab and to each other. A star marks what is adsorbed. Energies are electronic, with no zero-point energy unless they say so. PET-MAD ran with D3 dispersion. A covered cell keeps its whole layer, and no barrier to getting through that is counted. Against 15 barriers of small molecules on Ru, Rh, Ir and NiAl, derived from measurements (three are those of functionals that match molecular beams, one of them RPBE), the mean absolute error was 0.41 eV (46% of the mean size) in rev-vdW-DF2, 0.50 (55%) in r²SCAN+rVV10, 0.35 (39%) in optB88-vdW and 0.16 (18%) in RPBE. On average rev-vdW-DF2 put the 7 from the gas 0.56 eV (77%) too low, the 5 splittings on the surface 0.29 eV (31%) too low and the 3 recombinations 0.28 eV (22%) too high. In rev-vdW-DF2, 29 differences between them of over 0.2 eV (0.87 on average) were 58% off, and 86% had the right sign. So rev-vdW-DF2 missed our pass mark (0.2 eV and 25%, with differences under 50% off and 85% right in sign). RPBE met it. Trends between faces are barely tested. No measured case had a halogen, a precursor or a large ligand, or was on Mo or a silicide. That check is of clean faces. Among spectators only two values were checked, water's binding among O on Ru and CO's barrier to burning among O on Rh (with 0.44 of a layer, against the measured 0.5), and the mean absolute error was 0.18 eV (20% of the mean size) in rev-vdW-DF2, 0.33 (37%) in r²SCAN+rVV10, 0.18 (21%) in optB88-vdW and 0.27 (30%) in RPBE. These are too few for a pass."], "members": [{"member": "none", "r²SCAN+rVV10": -1.18, "optB88-vdW": -1.51, "RPBE": 0.29}, {"member": "CH3CH(CH2)CH3*, 5 in the cell, or 3.0 a nm² (CH3CH(CH2)CH3 is isobutyl, C4H9)", "note": "Its own record lists doubts.", "rev-vdW-DF2": -0.8, "r²SCAN+rVV10": -0.83, "optB88-vdW": -1.03, "RPBE": 2.5}, {"member": "C2H5*, 9 in the cell, or 5.5 a nm²", "note": "Its own record lists doubts. ", "rev-vdW-DF2": -0.52, "r²SCAN+rVV10": -0.2, "optB88-vdW": -0.79, "RPBE": 1.65}, {"member": "Cl*, 10 in the cell, or 6.1 a nm²", "note": "In DFT a rough band between a minimum of the reactants and one of the products showed no saddle above both, so the top is the highest minimum on it. Its own record lists doubts. ", "rev-vdW-DF2": -1.29, "r²SCAN+rVV10": -0.97, "optB88-vdW": -1.43, "RPBE": 1.35}, {"member": "CH3*, 12 in the cell, or 7.3 a nm²", "note": "On the lowest proposed path DFT couldn't converge this step's saddle, so the barrier is only an estimate, which may be too high or too low. Its own record lists doubts.", "rev-vdW-DF2": -0.51, "r²SCAN+rVV10": -0.24, "optB88-vdW": -0.62, "RPBE": 1.16}, {"member": "Ni*, 36 in the cell, or 21.9 a nm²", "note": "Its own record lists doubts.", "rev-vdW-DF2": -2.51, "r²SCAN+rVV10": -2.39, "optB88-vdW": -2.7, "RPBE": -0.72}]}]}